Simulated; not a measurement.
{"formula": "FeVAsO6", "space_group": "P4_2nm", "property": "phonon spectrum", "method": {"name": "harmonic phonons by finite displacements in r²SCAN+U", "program": "The DFT code for the forces and phonopy 4.13 for the interpolation, with our own scripts for the force constants and sums", "known_error": "In our tests of r²SCAN on magnetic insulators, mostly with a U, the highest optical frequency at Γ, without any longitudinal shift, was typically 1% from the measured one and at worst 35% (17 crystals), and the entropy, which lacks the spins' part, up to 22% too low (4)."}, "notes": ["The force constants are from frozen waves at 6 distinct wavevectors, on a superlattice that is at least 8 Å across.", "The LO–TO splitting is from Born charges and ε∞ found by perturbation theory with PBEsol+U, on the crystal as relaxed in PBEsol+U, with a U of 3.5 eV on Fe and 2.4 eV on V, so the longitudinal modes and the highest frequency are less sure than the rest.", "On a superlattice under 10 Å across the displacements may be off by 5% or more, since it has few of the long waves on which they rest.", "The sums over the modes are given whether or not the crystal survives to each temperature, and leave out anharmonicity, thermal expansion and the spins' part.", "An instability between the calculated wavevectors could be missed, as could a weak one to a uniform strain.", "The Debye temperature is that of a Debye spectrum with the same mean frequency, and can lie far from the usual one, which rests on the sound waves.", "The dispersion's lines are in the reciprocal axes of the conventional cell, and run from Γ up to the wave that doubles the primitive cell. A point with * is interpolated, which is least sure for the lowest branches, and can make a real mode imaginary. At ζ = 0 the longitudinal modes have their shift for that direction. On a superlattice under 10 Å across, a low mode with * can be off by half or more, as one was in our test of HfVGe.", "The remaining notes are on the crystal's structure and ground state.", "In our tests on oxides, the gap in r²SCAN with a U missed measured ones by 0.5 eV on average, and was about as often too wide as too narrow.", "r²SCAN+U can choose the wrong magnetic order, or give one to a crystal that really has none."], "values": {"has_imaginary_modes": false, "highest_frequency_cm-1": 810, "optical_frequencies_at_gamma_cm-1": [133, 133, 146, 146, 147, 187, 207, 227, 227, 264, 264, 295, 305, 313, 314, 314, 332, 332, 334, 343, 343, 374, 388, 388, 391, 414, 450, 453, 453, 472, 489, 489, 507, 507, 539, 545, 545, 555, 567, 587, 597, 598, 598, 636, 636, 645, 673, 735, 755, 769, 810], "frequencies_at_zone_boundary_cm-1": {"Z": [83, 83, 89, 89, 169, 169, 173, 173, 183, 183, 199, 199, 253, 253, 258, 258, 308, 308, 339, 339, 342, 342, 363, 363, 380, 380, 391, 391, 456, 456, 463, 463, 482, 482, 508, 508, 548, 548, 548, 548, 577, 577, 597, 597, 614, 614, 636, 636, 691, 691, 740, 740, 796, 796], "M": [97, 97, 147, 147, 158, 158, 168, 168, 232, 232, 249, 249, 296, 296, 298, 298, 308, 308, 323, 323, 336, 336, 359, 359, 367, 367, 383, 383, 415, 415, 444, 444, 458, 458, 499, 499, 502, 502, 523, 523, 551, 551, 559, 559, 606, 606, 634, 634, 729, 729, 763, 763, 788, 788], "A": [100, 100, 134, 134, 180, 180, 209, 234, 240, 242, 242, 259, 259, 259, 276, 276, 289, 305, 305, 307, 328, 342, 358, 359, 365, 365, 407, 409, 418, 418, 459, 460, 460, 470, 480, 483, 493, 493, 528, 537, 537, 544, 574, 574, 605, 605, 631, 631, 726, 729, 761, 766, 784, 790], "X": [145, 145, 163, 163, 185, 185, 196, 196, 207, 207, 226, 226, 262, 262, 283, 283, 298, 298, 314, 314, 332, 332, 367, 367, 374, 374, 397, 397, 418, 418, 444, 444, 474, 474, 513, 513, 518, 518, 531, 531, 561, 561, 594, 594, 628, 628, 662, 662, 717, 717, 740, 740, 803, 803], "R": [153, 153, 160, 160, 179, 179, 201, 201, 214, 214, 225, 225, 278, 278, 282, 282, 307, 307, 310, 310, 314, 314, 334, 334, 387, 387, 398, 398, 420, 420, 446, 446, 480, 480, 499, 499, 529, 529, 532, 532, 557, 557, 607, 607, 623, 623, 662, 662, 704, 704, 764, 764, 787, 787]}, "dispersion_cm-1": {"(ζ, 0, 0)": {"ζ = 0": [0, 0, 0, 133, 144, 146, 147, 156, 187, 207, 227, 264, 264, 295, 305, 307, 313, 314, 323, 332, 334, 334, 343, 374, 379, 388, 391, 414, 433, 450, 453, 465, 472, 489, 491, 507, 529, 539, 545, 553, 555, 567, 587, 597, 598, 608, 637, 645, 673, 735, 755, 762, 769, 810], "ζ = 1/4*": [86, 114, 139, 147, 154, 157, 166, 179, 187, 219, 236, 240, 256, 263, 288, 299, 301, 314, 317, 331, 348, 352, 359, 363, 367, 369, 397, 410, 432, 437, 446, 459, 462, 487, 501, 507, 514, 526, 536, 553, 558, 561, 586, 598, 614, 622, 630, 677, 692, 723, 741, 760, 784, 810], "ζ = 1/2": [145, 145, 163, 163, 185, 185, 196, 196, 207, 207, 226, 226, 262, 262, 283, 283, 298, 298, 314, 314, 332, 332, 367, 367, 374, 374, 397, 397, 418, 418, 444, 444, 474, 474, 513, 513, 518, 518, 531, 531, 561, 561, 594, 594, 628, 628, 662, 662, 717, 717, 740, 740, 803, 803]}, "(ζ, ζ, 0)": {"ζ = 0": [0, 0, 0, 133, 144, 146, 147, 156, 187, 207, 227, 264, 264, 295, 305, 307, 313, 314, 323, 332, 334, 334, 343, 374, 379, 388, 391, 414, 433, 450, 453, 465, 472, 489, 491, 507, 529, 539, 545, 553, 555, 567, 587, 597, 598, 608, 637, 645, 673, 735, 755, 762, 769, 810], "ζ = 1/4*": [91, 113, 147, 155, 159, 171, 190, 194, 216, 216, 229, 238, 256, 270, 280, 293, 303, 317, 322, 326, 333, 344, 352, 358, 372, 386, 391, 407, 415, 436, 444, 456, 458, 476, 497, 499, 508, 527, 533, 540, 555, 572, 583, 589, 605, 617, 633, 665, 704, 725, 735, 772, 788, 807], "ζ = 1/2": [97, 97, 147, 147, 158, 158, 168, 168, 232, 232, 249, 249, 296, 296, 298, 298, 308, 308, 323, 323, 336, 336, 359, 359, 367, 367, 383, 383, 415, 415, 444, 444, 458, 458, 499, 499, 502, 502, 523, 523, 551, 551, 559, 559, 606, 606, 634, 634, 729, 729, 763, 763, 788, 788]}, "(0, 0, ζ)": {"ζ = 0": [0, 0, 0, 133, 133, 146, 146, 147, 187, 207, 227, 227, 264, 264, 295, 305, 314, 314, 323, 332, 332, 334, 343, 343, 374, 388, 388, 391, 450, 453, 453, 472, 489, 489, 507, 507, 539, 545, 545, 555, 567, 586, 594, 598, 598, 637, 637, 645, 668, 673, 735, 758, 770, 810], "ζ = 1/4*": [46, 46, 88, 115, 115, 154, 164, 164, 195, 202, 217, 217, 251, 260, 260, 298, 310, 310, 317, 337, 337, 351, 351, 364, 365, 385, 385, 397, 454, 454, 455, 470, 486, 486, 507, 507, 542, 546, 546, 553, 570, 583, 597, 597, 600, 631, 636, 636, 678, 685, 736, 748, 782, 806], "ζ = 1/2": [83, 83, 89, 89, 169, 169, 173, 173, 183, 183, 199, 199, 253, 253, 258, 258, 308, 308, 339, 339, 342, 342, 363, 363, 380, 380, 391, 391, 456, 456, 463, 463, 482, 482, 508, 508, 548, 548, 548, 548, 577, 577, 597, 597, 614, 614, 636, 636, 691, 691, 740, 740, 796, 796]}}, "density_of_states": {"bin_width_cm-1": 50, "percent_of_modes": [0, 1, 5, 9, 8, 8, 11, 9, 8, 7, 9, 7, 7, 2, 5, 5, 1]}, "mean_frequency_cm-1": 418, "mean_frequency_by_element_cm-1": {"Fe": 251, "V": 308, "As": 294, "O": 485}, "debye_temperature_of_the_mean_frequency_K": 802, "widest_gap_cm-1": 0, "zero_point_energy_meV_per_atom": 77.7, "vibrational_free_energy_meV_per_atom": {"50 K": 78, "100 K": 77, "200 K": 72, "298 K": 60, "600 K": -10, "1000 K": -157}, "vibrational_entropy_J_per_K_mol_atoms": {"50 K": 0.4, "100 K": 2.3, "200 K": 8.5, "298 K": 14.7, "600 K": 29.0, "1000 K": 41.0}, "isochoric_heat_capacity_J_per_K_mol_atoms": {"50 K": 1.2, "100 K": 5.2, "200 K": 13.1, "298 K": 17.7, "600 K": 22.7, "1000 K": 24.1}, "isochoric_specific_heat_at_298_K_J_per_g_K": 0.574, "mean_on_site_force_constant_N_per_m": {"Fe": 252, "V": 347, "As": 475, "O": 250}, "rms_displacement_along_one_axis_at_298_K_Å": {"Fe": 0.061, "V": 0.058, "As": 0.051, "O": 0.066}, "rms_displacement_along_one_axis_at_0_K_Å": {"Fe": 0.038, "V": 0.037, "As": 0.032, "O": 0.051}, "rms_displacement_by_axis_at_298_K_Å": {"Fe": {"c": 0.057, "perpendicular to c": 0.063}, "V": {"c": 0.051, "perpendicular to c": 0.061}, "As": {"c": 0.049, "perpendicular to c": 0.052}, "O": {"c": 0.061, "perpendicular to c": 0.069}}}, "structure": {"cell": {"a": 4.467, "c": 8.793}, "sites": [["Fe", "2a", 0, 0, 0], ["V", "2a", 0, 0, 0.3298], ["As", "2a", 0, 0, 0.6626], ["O", "4c", 0.1858, 0.1858, 0.5016], ["O", "4c", 0.1973, 0.1973, 0.817], ["O", "4c", 0.2103, 0.2103, 0.1657]], "relaxed_in": "r²SCAN+U (U = 2.5 eV on Fe and 1 eV on V)", "starting_structure": "a guess, made by putting other elements into another crystal's structure, and relaxing or resizing it with learned potentials"}, "ground_state": {"method": "r²SCAN+U", "program": "dft", "energy_above_hull_meV_per_atom": 4, "magnetic_order": "antiferromagnetic"}, "notes_on_the_results": {"notes": ["The optical frequencies at Γ are without the shift of the longitudinal modes, which takes none above the highest.", "The zone's boundary is listed only where a wave doubles the cell. The softest mode there has 29% of its kinetic energy on As, 27% on Fe, 26% on V and 18% on O, and moves the atoms mostly perpendicular to c.", "The spectrum has no gap wider than 6 cm⁻¹.", "The forces are those of its calculated antiferromagnetic order at 0 K."]}, "run_times": {"this_property": ["r²SCAN+U single point, 74 runs (spin-polarised): from 37 s (36 atoms, 64 k-points) to 5.3 min (72 atoms, 32 k-points) on 16 vCPUs, summing to 2.4 h.", "PBEsol+U single point, 2 runs (36 atoms, 32 k-points, spin-polarised): 24 to 40 s each on 4 vCPUs (Intel Xeon).", "PBEsol+U single point (36 atoms, 147 k-points, spin-polarised): 20 s on 16 vCPUs (Intel Xeon).", "PBEsol+U search for the lowest filling of the orbitals (36 atoms, 9 k-points, spin-polarised, light settings): 55 s on 4 vCPUs (Intel Xeon).", "PBEsol+U relaxation (36 atoms, 32 k-points, spin-polarised, 6 steps): 16 s on 16 vCPUs (Intel Xeon).", "PBEsol+U single point with band energies, 3 runs (36 atoms, 147 k-points, spin-polarised): from 40 s (bands at 14 k-points) to 56 s (bands at 40 k-points) on 16 vCPUs (Intel Xeon), summing to 2.3 min.", "PBEsol+U DFPT permittivity and Born charges with their ground state (36 atoms, 75 k-points, further k-points of its own for the field's response, spin-polarised): 71 s on 16 vCPUs (AMD EPYC).", "phonopy, phonon spectrum and thermal properties from given force constants (18 atoms): 2 s on 4 vCPUs (AMD EPYC).", "phonopy, phonon density of states from given force constants (18 atoms): 2 s on 4 vCPUs (AMD EPYC).", "phonopy, phonon dispersion from given force constants (18 atoms): 1 s on 4 vCPUs (AMD EPYC).", "Together these used 39 vCPU-hours."]}}